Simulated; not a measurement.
{"formula": "CeAsO4", "space_group": "I4_1/amd", "property": "magnetic ground state among collinear orders", "method": {"name": "r²SCAN+U (U = 1 eV on Ce)", "program": "dft", "known_error": "On oxides and halides of Ce and uranium we have tested it on only two measured magnets, which are too few to give its error."}, "notes": ["The moments are spins alone, and a site's is that within a sphere whose radius is about 0.4 of its atom's shortest bond.", "In our tests on UO₂, CeO₂ and CeF₃, the gap in r²SCAN+U was about 1 to 3 eV too narrow (against the measured gaps in Chen and Kaltsoyannis, J. Phys. Chem. C 126, 11426, 2022; Lukens et al., Chemical Science, 2023; and Itoh et al., Journal of Luminescence, 2009)."], "caution": "Some of these results are doubtful; see the notes after them.", "values": {"magnetic_order": "antiferromagnetic", "kind_of_order_is_decided_in_this_method": false, "net_moment_μB_per_formula_unit": 0.0, "site_moments_μB": {"Ce": [0.95, -0.95]}, "list_of_orders": [{"order": "the ground state's order (spins opposed in all of the Ce–Ce pairs at 4.02 Å and 1/3 at 6.13 Å)", "energy_meV_per_magnetic_atom": -0.4}, {"order": "spins opposed in 3/4 of the Ce–Ce pairs at 4.02 Å and 5/12 at 6.13 Å", "energy_meV_per_magnetic_atom": -0.3}, {"order": "spins opposed in half of the Ce–Ce pairs at 4.02 Å and 5/6 at 6.13 Å", "energy_meV_per_magnetic_atom": -0.3}, {"order": "spins opposed in half of the Ce–Ce pairs at 4.02 Å and half at 6.13 Å", "energy_meV_per_magnetic_atom": -0.2}, {"order": "parallel spins", "energy_meV_per_magnetic_atom": 0}]}, "structure": {"origin_choice": 2, "cell": {"a": 7.34, "c": 6.538}, "sites": [["Ce", "4a", 0, 0.75, 0.125], ["As", "4b", 0, 0.25, 0.375], ["O", "16h", 0, 0.0723, 0.2105]], "relaxed_in": "r²SCAN+U (U = 1 eV on Ce)", "starting_structure": "a calculated one from the Open Quantum Materials Database"}, "ground_state": {"method": "r²SCAN+U", "program": "dft", "energy_above_hull_meV_per_atom": 8}, "notes_on_the_results": {"notes": ["By their coarse meshes of k-points, the list's energies can be several meV off.", "The lowest orders that were compared lie within 1 meV per magnetic atom of each other, so in this method the crystal would order only below about 10 K, if at all, unless other pairs of spins couple more strongly.", "The crystal lies 8 meV per atom above another structure of this formula, a measured one (COD 2201251) in space group P2_1/c.", "The magnetic order is undecided, since the lowest states are too close to rank with confidence. One of them has a net moment of 1.0 μB per formula unit, and the values are for another. Spins are opposed in all of the Ce–Ce pairs at 4.02 Å. The spins form alternating (110) layers, 2.6 Å apart.", "This is the lowest state found from seven collinear starts. The list's distances and energies, per Ce, are from rougher runs with fewer k-points, on the structure relaxed from parallel spins. With the full k-points, and relaxed only where that promised a gain, this state lies 0.4 meV per Ce below parallel spins. Relaxing this order promised next to no gain, so its structure is the one to which the parallel start relaxed. The gap depends on the order: in r²SCAN+U and on the same k-points, another state, with a net moment of 1.0 μB per formula unit, has a gap that is 0.12 eV narrower. The list leaves out further states, from −0.1 up.", "The electrons with a U may settle in several states, and this is the lowest that a search found in this cell. The moment on Ce is the spin alone, without the orbital moment, which opposes the spin and is usually larger. A run that starts from free atoms' orbitals, with high parallel spins, ends instead in another insulating state. That lies 26 meV per atom above the lowest state that a search of the orbitals finds, with both on a starting guess that a learned potential had relaxed and DFT hadn't."]}}